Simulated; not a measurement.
{"formula": "HoN", "space_group": "Fm-3m", "property": "Seebeck coefficient against doping and temperature", "of": {"carriers": "holes"}, "method": {"name": "Boltzmann equation at a constant relaxation time, on r²SCAN's bands with spin–orbit coupling", "program": "VASP 6.6.1 and BoltzTraP2 26.3.1", "known_error": "In our tests on 18 doped crystals with gaps under 1 eV in r²SCAN, it missed 76 measured coefficients by 24 μV/K in the median, and nine in ten by under 100."}, "notes": ["The bands are VASP's, with its own PAW files, since our DFT code can't give spin–orbit coupling with the PAW files that we made to hold 4f in the core. So their gap without the coupling can differ from the ground state's.", "BoltzTraP2 interpolated the bands from 179 k-points that symmetry leaves distinct, and misses further points near the edges by about 1 meV.", "The undoped values hang on the gap, and the coefficient above all on the assumption that electrons and holes have the same relaxation time. At 300 K they hold only for a perfect crystal, since a real one's defects can outnumber so few carriers.", "Each mass is that of one parabolic band with as many holes and the same conductivity or Seebeck coefficient. Those are of the holes alone, and count the undoped crystal's own among them.", "While one sign of carrier conducts, the coefficient depends on how the relaxation time changes with energy, and not on its length. The second set of values has scattering in proportion to the density of states, which in doped crystals missed measurements by more, nearly always falling short, and sometimes had the wrong sign.", "Doping only moves the Fermi level in the static crystal's bands, which is crude at 10²¹ per cm³. Phonon drag and polarons are left out, and whether the crystal can be so doped or so heated isn't calculated.", "The remaining notes are on the crystal's structure and ground state.", "Ho is calculated as trivalent, with its 4f electrons held in the core, so their moment and levels are left out. Its PAW file is pslibrary's, regenerated with an added f projector that was set by agreement with VASP."], "caution": "Some of these results are doubtful; see the notes after them.", "structure": {"cell": {"a": 4.852}, "sites": [["Ho", "4a", 0, 0, 0], ["N", "4b", 0.5, 0.5, 0.5]], "relaxed_in": "r²SCAN", "starting_structure": "a measured one from the Crystallography Open Database"}, "values": {"net_doping_per_cm3": [1e+18, 1e+19, 1e+20, 1e+21], "seebeck_coefficient_microvolt_per_K": {"300 K": [468, 275, 118, 50], "600 K": [-16, 362, 213, 102], "900 K": [-123, 72, 278, 151]}, "seebeck_coefficient_with_scattering_by_density_of_states_microvolt_per_K": {"300 K": [404, 214, 63, 11], "600 K": [-190, 254, 133, 30], "900 K": [-228, -127, 161, 54]}, "conductivity_over_relaxation_time_1e18_per_ohm_m_s": {"300 K": [0.056, 0.55, 5.0, 47], "600 K": [0.17, 0.53, 4.9, 47], "900 K": [1.2, 1.2, 4.9, 46]}, "undoped_seebeck_coefficient_microvolt_per_K": {"300 K": -359, "600 K": -207, "900 K": -143}, "undoped_seebeck_coefficient_with_scattering_by_density_of_states_microvolt_per_K": {"300 K": -495, "600 K": -302, "900 K": -235}, "undoped_conductivity_over_relaxation_time_1e18_per_ohm_m_s": {"300 K": 0.0016, "600 K": 0.19, "900 K": 1.3}, "undoped_carriers_of_each_sign_per_cm3": {"300 K": 8000000000000000.0, "600 K": 1e+18, "900 K": 7.3e+18}, "fermi_level_below_the_valence_band_top_eV": {"300 K": [-0.07, -0.01, 0.08, 0.31], "600 K": [-0.19, -0.09, 0.05, 0.29], "900 K": [-0.22, -0.17, -0.01, 0.26]}, "conductivity_mass_in_electron_masses": {"300 K": [0.5, 0.51, 0.56, 0.6], "600 K": [0.56, 0.56, 0.58, 0.6], "900 K": [0.58, 0.58, 0.59, 0.61]}, "seebeck_mass_in_electron_masses": {"300 K": [0.82, 0.83, 0.95, 1.7], "600 K": [1.0, 1.1, 1.2, 1.8], "900 K": [1.4, 1.4, 1.4, 2.1]}, "highest_power_factor_over_relaxation_time_1e10_W_per_m_K2_s": {"300 K": 12, "600 K": 49, "900 K": 110}, "doping_at_that_power_factor_per_cm3": {"300 K": 1e+21, "600 K": 1e+21, "900 K": 1e+21}, "seebeck_coefficient_at_that_power_factor_microvolt_per_K": {"300 K": 50, "600 K": 102, "900 K": 151}, "with_a_coefficient_of_at_least_100_microvolt_per_K": {"highest_power_factor_over_relaxation_time_1e10_W_per_m_K2_s": {"300 K": 7.6}, "doping_at_that_power_factor_per_cm3": {"300 K": 2e+20}, "seebeck_coefficient_at_that_power_factor_microvolt_per_K": {"300 K": 101}}, "gap_of_these_bands_eV": 0.39}, "ground_state": {"method": "r²SCAN", "program": "our DFT code", "energy_above_hull_meV_per_atom": 0, "magnetic_order_without_4f_moments": "none"}, "notes_on_the_results": {"notes": ["The undoped crystal's own electrons and holes change the coefficient by 10 μV/K or more up to 10¹⁹ per cm³ at 600 K and up to 10²⁰ at 900 K, and the second set's often at heavier doping and lower temperature too. Those values, of which some even have their sign reversed, hang on the gap, and on giving electrons and holes the same relaxation time. r²SCAN usually makes a gap too narrow. In our DFT code and without spin–orbit coupling, HSE06 gives these bands a gap of 0.89 eV.", "The bands have a gap of 0.39 eV, against a gap of 0.44 eV without spin–orbit coupling. The 4f electrons of Ho are held in the core. That leaves out their moments, which would scatter the carriers, and their levels, which may lie in the gap and trap them.", "Within 0.3 eV of their top, the valence bands have maxima at Γ (one valley, shared by 2 bands) and at Γ (one valley, 0.13 eV lower).", "The highest power factor is sought among the dopings of 10¹⁷ to 10²¹ per cm³ that give the coefficient the carriers' own sign, and leave the Fermi level within 0.5 eV of the gap. At 300, 600 and 900 K it is still rising at one of those limits. At 300 K its coefficient is under 100 μV/K in size, so the carriers' own conduction of heat would leave a poor thermoelectric.", "The remaining notes are on the crystal's structure and ground state.", "In r²SCAN, a gap as narrow as this crystal's is often half the real one, or less."]}, "run_times": {"this_property": ["VASP, r²SCAN single point, 2 runs (2 atoms): 11 s (6×6×6 k-mesh, light settings) and 14 s (9×9×9 k-mesh) on 4 vCPUs.", "VASP, r²SCAN single point with band energies (2 atoms, 9×9×9 k-mesh, bands at 151 k-points): 36 s on 4 vCPUs (Intel Xeon).", "VASP, r²SCAN+SOC single point with band energies, 4 runs (2 atoms, 9×9×9 k-mesh): from 1.9 min (bands at 30 k-points) to 2.0 min (bands at 51 k-points) on 4 vCPUs, summing to 7.7 min.", "BoltzTraP2, band interpolation and Boltzmann transport (2 atoms, 4 bands, 179 irreducible k-points): 27 s on 4 vCPUs (AMD EPYC).", "BoltzTraP2, band interpolation and search for valleys (2 atoms, 4 bands, 179 irreducible k-points): 32 s on 4 vCPUs (AMD EPYC).", "Together these used 39 vCPU-minutes."]}}